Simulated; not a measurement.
{"formula": "Th5Pb3", "space_group": "P6_3/mcm", "property": "orbital make-up of the electronic states", "method": {"name": "r²SCAN, with Löwdin's projections of the states", "program": "our DFT code", "known_error": "In our tests on 61 crystals, our DFT code and VASP agreed within 0.05 eV on a centre and 1 point on a share nine times in ten, but another choice of orbitals often changes a share by 10 to 60% of itself, and typically moves a centre by 0.1 eV, or by 0.3 for an early metal's d and 0.7 for a metal's p."}, "notes": ["Our DFT code projects the states on free atoms' orbitals, made orthogonal by Löwdin's method, and our own script averages over energy, so counts and shares are approximate.", "A shell's centre is the mean energy of the middle 80% of its filled states, over all its element's atoms, and its marks are the means around their 10% and 90% points. Its count includes its share of the bonds, so a formally empty shell has one too.", "Energies are from the Fermi level, and states are counted down to −12 eV, or −17 for Th 6d, Pb 6s and Pb 6p. A shell may have gaps between its marks, so its centre is a mean and needn't be a level. Weight in a distant band can pull a mark far out, and the centre too.", "Densities of states are of both spins, and are converged to about 5%, except beside narrow peaks and in dips. Those at the Fermi level are averaged over about 0.1 eV, so beside a steep edge they take in its tail.", "The rest of the states lies in shells that aren't named, such as most elements' outer s, or in no orbital, as between the atoms. Most metals' empty p shells aren't projected on, so their neighbours' counts and shares take in part of that weight.", "The d shell of Th is wide enough to take in part of the neighbours' states, so its weight in the filled states and at the Fermi level can be too high.", "The f shell of Th is empty in the free atom, so its count is mixed in from other states, and its weight in the filled states and at the Fermi level depends much on the projection.", "These states are calculated without spin–orbit coupling, which would split Pb 6p, Th 5f and Th 6d."], "structure": {"cell": {"a": 9.545, "c": 6.528}, "sites": [["Th", "4d", "1/3", "2/3", 0], ["Th", "6g", 0.2548, 0, 0.25], ["Pb", "6g", 0.6141, 0, 0.25]], "relaxed_in": "r²SCAN", "starting_structure": "a calculated one from the Materials Project"}, "values": {"filled_shells": {"Th 6d": {"electrons_per_atom": 2.9, "centre_eV": -1.53, "lower_mark_eV": -5.3, "upper_mark_eV": -0.3}, "Th 5f": {"electrons_per_atom": 0.4, "centre_eV": -1.14, "lower_mark_eV": -3.5, "upper_mark_eV": -0.2}, "Pb 6s": {"electrons_per_atom": 1.4, "centre_eV": -8.71, "lower_mark_eV": -9.2, "upper_mark_eV": -7.3}, "Pb 6p": {"electrons_per_atom": 2.7, "centre_eV": -2.08, "lower_mark_eV": -3.5, "upper_mark_eV": -0.7}}, "states_at_the_fermi_level_per_eV_per_atom": 0.63, "mean_states_per_eV_per_atom_in_ranges_from_the_fermi_level": {"−1.5 to 0 eV": 1.04, "−0.3 to 0 eV": 0.73, "0 to 0.3 eV": 0.51, "0 to 1.5 eV": 1.57}, "shares_at_the_fermi_level_percent": {"Th 6d": 68, "Th 5f": 20, "Pb 6p": 7, "the rest": 5}, "states_at_the_fermi_level_per_eV_per_atom_of_its_element": {"Th 6d": 0.69, "Th 5f": 0.2, "Pb 6s": 0.005, "Pb 6p": 0.11}}, "ground_state": {"method": "r²SCAN", "program": "our DFT code", "energy_above_hull_meV_per_atom": 30, "magnetic_order": "none"}, "notes_on_the_results": {"notes": ["Within 1.5 eV of the Fermi level the density of states, per eV and atom and averaged over about 0.1 eV, is highest (3.39) at the upper end of that range. Within 1.5 eV of the Fermi level it is lowest (0.49) at +0.20 eV."]}, "run_times": {"this_property": ["Our DFT code, r²SCAN single point with density of states (16 atoms, 150 k-points, 640-point k-mesh for the density of states): 50 s on 16 vCPUs (AMD EPYC)."]}}